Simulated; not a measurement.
{"formula": "Hf2Pd2InBi", "space_group": "I-42d", "property": "surface energy and band edges", "of": {"face": "(1 1 0)", "termination": "Hf2Pd2InBi, with Hf2Pd2InBi at 2.26 Å beneath it as cut"}, "method": {"name": "r²SCAN on a slab, with HSE06 for the band edges that are marked so", "program": "dft", "known_error": "In our tests on ten faces, ionisation energies were on average 0.4 eV off in HSE06 and 0.8 in r²SCAN, and up to 1.1 and 1.7 too low (MgO), and seven faces' affinities 0.3 and 0.4 eV off on average, and up to 0.9 and 1.2; the surface energy is untested."}, "notes": ["The band edges given are the crystal's own.", "The surface stress is rough: in our test on one face of a metal, it went from 0.8 to 1.9 N/m with the mesh and the thickness.", "The slab is bare and stoichiometric. A learned potential (PET-OMat) chose its cut and starting positions, from which r²SCAN relaxed it, with its middle held. A reconstruction may have been missed.", "The remaining notes are on the crystal's structure and ground state.", "Without spin–orbit coupling, the gap in r²SCAN of a compound of Pb, Bi or Po can be far wider than the real one, as it is in PbTe and Bi₂Te₃."], "caution": "Some of these results are doubtful; see the notes after them.", "values": {"surface_energy_J_per_m2": 1.65, "ionisation_energy_eV": 4.36, "electron_affinity_eV": 3.98, "ionisation_energy_hse06_eV": 4.38, "electron_affinity_hse06_eV": 3.93, "work_function_eV": 4.15, "gap_at_face_eV": 0.0, "tensile_surface_stress_averaged_over_directions_N_per_m": 1.3, "outer_atoms_move_out_from_slab_middle_A": {"Pd": -0.11, "Hf": -0.15, "In": 0.09, "Bi": 0.28}}, "structure": {"cell": {"a": 6.383, "c": 12.807}, "sites": [["Hf", "8c", 0, 0, 0.2441], ["Pd", "8d", 0.2478, 0.25, 0.125], ["In", "4a", 0, 0, 0], ["Bi", "4b", 0, 0, 0.5]], "relaxed_in": "r²SCAN", "starting_structure": "a calculated one from the Open Quantum Materials Database", "slab": {"atoms": 60, "thickness_A": 22.6, "surface_cell": {"a": 7.83, "b": 7.83, "gamma": 109.6}}}, "ground_state": {"method": "r²SCAN", "program": "dft", "energy_above_hull_meV_per_atom": 0, "magnetic_order": "none"}, "notes_on_the_results": {"notes": ["The face has states of its own at the Fermi level. Moments or a larger reconstruction could open a gap and lower the energy.", "HSE06 was run on a mesh that is coarse for a slab with no gap, so its band edges are less sure.", "The cut breaks 6.9 Hf–Bi (3.19 Å), 6.9 Hf–In (3.19 Å), 6.9 Hf–Pd (2.72 to 2.82 Å), 3.5 Pd–Bi (2.78 Å) and 3.5 Pd–In (2.76 Å) bonds per nm², for the two new faces together.", "The values leave out spin–orbit coupling, which takes the crystal's gap from 0.38 to 0.38 eV, and can move both band edges."]}, "run_times": {"this_property": ["The learned potential PET-OMat, first guess at the structure, which DFT may not use (12 atoms): 12 s on 4 vCPUs (AMD EPYC).", "The learned potential PET-OMat, screening and relaxations of candidate slabs, 4 runs (at most 128 atoms): from 20 s (1 face) to 5.8 min (13 faces) on 16 vCPUs, summing to 7.4 min.", "r²SCAN single point, 19 runs: from 30 s (24 atoms, 20 k-points, cell with vacuum) to 6.3 min (60 atoms, 49 k-points, cell with vacuum) on 16 vCPUs (Intel Xeon), summing to 40 min.", "r²SCAN single point, 6 runs: from 79 s (12 atoms, 150 k-points) to 2.3 min (24 atoms, 60 k-points) on 4 vCPUs (Intel Xeon), summing to 10 min.", "r²SCAN relaxation in a fixed cell, 13 runs (cell with vacuum): from 37 s (36 atoms, 9 k-points, 4 steps) to 4.5 min (60 atoms, 25 k-points, 4 steps) on 16 vCPUs (Intel Xeon), summing to 25 min.", "r²SCAN single point with band energies, 2 runs (cell with vacuum): 97 s (36 atoms, 20 k-points, bands at 20 k-points) and 6.7 min (72 atoms, 10 k-points, bands at 14 k-points) on 16 vCPUs (Intel Xeon).", "r²SCAN single point with band energies (12 atoms, 75 k-points, bands at 1 k-point): 24 s on 4 vCPUs (Intel Xeon).", "HSE06 single point with band energies (12 atoms, 75 k-points, bands at 1 k-point): 41 s on 16 vCPUs (Intel Xeon).", "HSE06 single point, 5 runs (cell with vacuum): from 2.7 min (24 atoms, 9 k-points) to 13 min (48 atoms, 6 k-points) on 16 vCPUs (Intel Xeon), summing to 29 min.", "Together these used 30 vCPU-hours.", "These runs were for 5 cuts of its faces together."]}}